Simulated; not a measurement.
{"formula": "HoIn3", "space_group": "Pm-3m", "property": "surface energy and work function", "of": {"face": "(1 1 0)", "terminations": ["2 In, with HoIn at 1.62 Å beneath it as cut", "HoIn, with 2 In at 1.62 Å beneath it as cut"]}, "method": {"name": "r²SCAN on a slab", "program": "our DFT code", "known_error": "In our r²SCAN tests, work functions were 0.2 eV too low on average and up to 0.7 (37 faces of 16 crystals), and five elements' mean surface energies within 21% of measurement; compounds' are untested."}, "notes": ["The surface stress is rough: in our test on one face of a metal, it went from 0.8 to 1.9 N/m with the mesh and the thickness.", "The cut breaks 20.1 Ho–In (3.24 Å) and 20.1 In–In (3.24 Å) bonds per nm², for the two new faces together.", "The slab's two sides differ, so its energy and stress are their means, and any pair of numbers is in the order of the terminations.", "The slab is bare and stoichiometric. A learned potential (PET-OMat) chose its cut and starting positions, from which r²SCAN relaxed it, with its middle held. A reconstruction may have been missed, and no other thickness was tried.", "The remaining notes are on the crystal's structure and ground state.", "Ho is calculated as trivalent, with its 4f electrons held in the core, so their moment and levels are left out. Its PAW file is pslibrary's, regenerated with an added f projector that was set by agreement with VASP."], "caution": "The crystal's structure or ground state is in some doubt; see the notes after the results.", "values": {"mean_surface_energy_J_per_m2": 0.92, "work_function_eV": [4.05, 3.54], "mean_tensile_surface_stress_averaged_over_directions_N_per_m": 1.3, "outer_atoms_move_out_from_slab_middle_A": [{"In": 0.03}, {"Ho": -0.19, "In": 0.13}]}, "structure": {"cell": {"a": 4.589}, "sites": [["Ho", "1a", 0, 0, 0], ["In", "3c", 0, 0.5, 0.5]], "relaxed_in": "r²SCAN", "starting_structure": "a measured one from the Crystallography Open Database", "slab": {"atoms": 20, "thickness_A": 16.2, "surface_cell": {"a": 4.59, "b": 6.49, "gamma": 90.0}}}, "ground_state": {"method": "r²SCAN", "program": "our DFT code", "energy_above_hull_meV_per_atom": 0, "magnetic_order_without_4f_moments": "none"}, "notes_on_the_results": {"notes": ["Another cut of this face gives 0.87 J/m².", "The remaining notes are on the crystal's structure and ground state.", "Learned potentials relaxed some other structures of this formula and put them higher, and DFT didn't calculate them, so one may still be lower."]}, "run_times": {"this_property": ["The learned potential PET-OMat, first guess at the structure, which DFT may not use (4 atoms): 10 s on 4 vCPUs (AMD EPYC).", "The learned potential PET-OMat, screening and relaxations of candidate slabs, 3 runs (at most 112 atoms): from 32 s (1 face) to 58 s (9 faces) on 16 vCPUs, summing to 2.1 min.", "Our DFT code, r²SCAN relaxation in a fixed cell (24 atoms, 36 k-points, cell with vacuum, 5 steps): 41 s on 4 vCPUs (AMD EPYC 9R45).", "Our DFT code, r²SCAN single point (24 atoms, 81 k-points, cell with vacuum): 25 s on 16 vCPUs (AMD EPYC).", "Our DFT code, r²SCAN single point, 2 runs: 30 s (4 atoms, 2,025 k-points) and 88 s (8 atoms, 1,080 k-points) on 4 vCPUs (Intel Xeon).", "Our DFT code, r²SCAN relaxation in a fixed cell, 3 runs (cell with vacuum): from 14 s (12 atoms, 64 k-points, 4 steps) to 94 s (20 atoms, 48 k-points, 5 steps) on 16 vCPUs (Intel Xeon), summing to 3.0 min.", "Our DFT code, r²SCAN single point, 3 runs: from 13 s (4 atoms, 2,160 k-points) to 35 s (12 atoms, 144 k-points, cell with vacuum) on 4 vCPUs (Intel Xeon), summing to 78 s.", "Our DFT code, r²SCAN single point, 2 runs (cell with vacuum): 70 s (40 atoms, 54 k-points) and 79 s (20 atoms, 108 k-points) on 16 vCPUs (Intel Xeon).", "Together these used 2.4 vCPU-hours.", "These runs were for 4 cuts of its faces together."]}}